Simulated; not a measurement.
{"material": "amorphous In₄₈Zn₄₀Si₁₂ oxide", "family": "amorphous oxide semiconductors", "design": {"base": "In", "second": "Zn", "second_percent": 40, "third": "Si", "third_percent": 12, "fourth": null, "fourth_percent": 0}, "nominal_atomic_percent": {"In": 20.34, "O": 57.63, "Si": 5.08, "Zn": 16.95}, "method": "One cell of this glass, which learned potentials quenched from the melt and DFT then relaxed. One cell's values scatter about the glass's. Springs kept the hot anions from pairing. So fast a quench leaves more disorder than a real glass has, and the composition may really crystallise or unmix. VASP then calculated the cells in r²SCAN+rVV10 at one k-point, without spin. A cell counts as relaxed if no force is over 0.15 eV/Å. A learned potential proposes how the ions follow a strain or a field, and directions in which it slides are pinned. That can leave one cell's modulus a fifth too high. The moduli are Voigt's averages, an upper bound. Neighbours are counted within 1.32 times the cation's usual distance to its three nearest anions, and their means are over the cations. The mean bond length averages each kind of bond's median. The formation energy is from the elements' crystals and molecules, whose runs had their own cutoff and k-meshes, with no correction. The electrons' responses are plain r²SCAN's. ε∞ is from our DFT code, by perturbation theory on a 3×3×3 mesh, with the cells as VASP had relaxed them. The ions' part of κ is VASP's, with Born charges from a finite field at one k-point. The spectrum is VASP's, of independent electrons on a 3×3×3 mesh, with the empty bands raised by HSE06's shift. Tauc's line is fitted where α is 30,000 to 200,000 per cm, and no gap is given where it ends well below the cells' lowest transitions. The index is at 633 nm, from our DFT code's ε∞, with that spectrum's dispersion.", "check_against_measurements": {"summary": "Against measurements on dense films and bulk glasses of oxides and oxynitrides, this method's mean error, and its root-mean-square error in a change, were: density 1% low and 5% (45 cases); Young's modulus 18% low and 21% (29 cases); index 1% high and 3% (34 cases); dielectric constant κ 3% low and 37% (76 cases); Tauc gap 13% low and 23% (31 cases, and 1 with no value). Over amorphous materials of all sorts, they were 1% high and 2% for 50 bond lengths, and 1% high and 13% for 53 coordination numbers. No formation energy or thermal conductivity was compared. Those cases had ε∞ from VASP's finite field at one k-point, so the index and κ with our DFT code's ε∞ haven't been compared with measurements.", "properties": {"density": {"bar": "met", "least_change_taken_as_resolved": "12%"}, "Young's modulus": {"bar": "missed, with an error in a change of 21% (23% among films), against a bar of 11% and 64% for predicting no change", "least_change_taken_as_resolved": "26%"}, "refractive index": {"bar": "missed, with an error in a change of 4.1% among films, against a bar of 3.5% and 19% for predicting no change", "least_change_taken_as_resolved": "7%"}, "dielectric constant κ": {"bar": "missed, with an error in a change of 37% (45% among films), against a bar of 15% and 90% for predicting no change", "least_change_taken_as_resolved": "57%"}, "mean bond length": {"bar": "missed, with an error in a change of 2.7% among films, against a bar of 2% and 22% for predicting no change", "least_change_taken_as_resolved": "4%"}, "mean coordination number": {"bar": "missed, with an error in a change of 13% (15% among films), against a bar of 10% and 69% for predicting no change", "least_change_taken_as_resolved": "17%"}}}, "atoms_in_the_cell": {"In": 20, "O": 57, "Si": 5, "Zn": 17}, "density_g_per_cm3": 5.821, "youngs_modulus_gpa": 77.668, "mean_coordination": 4.976, "mean_bond_length_angstrom": 2.044, "formation_energy_ev_per_atom": -1.847, "static_dielectric_constant": 14.369, "refractive_index": 2.059, "bulk_modulus_gpa": 86.245, "shear_modulus_gpa": 28.768, "electronic_dielectric_constant": 4.031, "hse06_gap_between_levels_at_gamma_ev": 2.498, "failures": [], "structure_from_the_learned_potential": {"cubic_cell_side_angstrom": 10.935, "positions_angstrom": {"In": [[8.299, 10.736, 4.981], [8.188, 4.616, 8.154], [9.695, 2.04, 7.249], [7.164, 3.19, 0.283], [6.859, 6.983, 9.489], [2.853, 6.923, 4.879], [8.351, 4.465, 3.749], [1.243, 4.989, 1.89], [4.618, 1.129, 0.679], [7.123, 6.957, 5.12], [4.112, 5.706, 10.264], [4.605, 8.838, 10.849], [1.706, 8.136, 8.683], [9.783, 8.25, 10.741], [9.678, 7.912, 7.079], [2.237, 10.009, 2.921], [10.738, 7.503, 3.719], [5.105, 9.049, 3.004], [7.999, 10.836, 9.576], [0.804, 4.913, 7.544]], "O": [[2.853, 7.424, 7.015], [9.043, 10.122, 0.379], [6.335, 7.442, 3.244], [10.707, 3.604, 1.289], [4.894, 9.131, 7.055], [5.098, 6.819, 5.86], [4.016, 10.645, 9.954], [0.137, 1.172, 2.392], [9.358, 9.206, 8.721], [5.116, 3.179, 7.072], [9.94, 4.066, 7.033], [0.734, 9.057, 10.41], [3.217, 4.366, 8.884], [5.229, 10.74, 4.293], [5.462, 6.905, 0.342], [3.477, 4.917, 4.796], [1.976, 0.237, 4.711], [7.028, 1.511, 4.927], [1.558, 3.627, 3.553], [8.768, 1.971, 1.298], [9.633, 2.944, 3.706], [1.358, 10.126, 7.897], [1.657, 6.641, 3.103], [5.698, 10.051, 1.293], [5.053, 3.116, 10.842], [0.747, 3.829, 9.377], [9.044, 6.437, 4.129], [6.764, 1.121, 10.696], [8.006, 6.652, 7.6], [0.166, 6.795, 8.232], [10.908, 6.542, 0.985], [7.7, 4.766, 1.764], [0.035, 8.531, 5.546], [1.124, 5.574, 5.513], [3.327, 8.706, 1.666], [2.476, 1.968, 10.054], [3.407, 8.824, 4.38], [7.832, 2.634, 7.892], [0.416, 9.066, 2.433], [8.255, 6.948, 0.13], [9.931, 0.397, 6.105], [4.545, 2.389, 4.571], [6.919, 0.168, 7.678], [8.865, 4.072, 10.14], [6.44, 4.884, 9.442], [4.918, 6.937, 8.568], [3.707, 0.603, 7.208], [8.401, 10.306, 3.04], [6.548, 9.075, 9.42], [6.978, 4.843, 5.186], [1.878, 3.243, 6.246], [9.963, 1.185, 9.208], [7.94, 8.798, 5.891], [2.555, 4.447, 0.391], [2.865, 7.43, 10.278], [6.026, 1.646, 2.418], [3.088, 0.802, 2.096]], "Si": [[10.019, 2.403, 2.234], [1.984, 4.268, 4.984], [5.653, 1.368, 3.969], [2.25, 3.548, 9.954], [4.483, 7.556, 7.163]], "Zn": [[6.519, 1.885, 6.78], [9.378, 5.327, 0.593], [0.715, 10.358, 5.946], [5.12, 10.76, 8.377], [1.637, 7.897, 0.949], [3.529, 2.255, 6.328], [6.879, 9.163, 7.434], [1.908, 1.749, 3.284], [10.259, 2.76, 10.316], [2.547, 0.507, 8.82], [5.136, 3.456, 8.925], [3.758, 10.344, 5.649], [6.888, 6.567, 1.65], [10.894, 10.467, 9.249], [5.192, 4.248, 5.372], [7.388, 0.253, 1.578], [10.048, 10.47, 2.028]]}}, "structure_relaxed_by_dft": {"cubic_cell_side_angstrom": 10.836, "positions_angstrom": {"In": [[8.17, 10.729, 4.957], [8.034, 4.665, 8.048], [9.413, 1.95, 7.16], [7.051, 2.985, 0.669], [6.737, 7.088, 9.43], [2.276, 7.135, 4.997], [8.229, 4.153, 3.945], [1.268, 4.941, 1.877], [4.49, 1.11, 0.409], [7.152, 6.851, 5.097], [4.185, 5.418, 10.155], [4.276, 8.575, 10.831], [1.787, 7.955, 8.753], [9.691, 8.12, 10.557], [9.806, 7.777, 6.944], [1.935, 10.288, 2.74], [10.417, 7.435, 3.464], [4.894, 8.916, 3.013], [7.996, 10.811, 9.364], [0.827, 4.719, 7.636]], "O": [[2.892, 7.475, 7.002], [8.789, 9.937, 0.316], [6.192, 7.347, 3.324], [10.572, 3.642, 1.406], [5.102, 9.081, 6.744], [5.345, 6.609, 6.259], [3.919, 10.358, 9.795], [0.257, 1.043, 2.252], [9.397, 9.092, 8.558], [5.003, 3.164, 7.032], [9.794, 3.962, 7.083], [0.754, 8.994, 10.326], [2.841, 4.461, 8.751], [5.368, 10.697, 4.161], [5.369, 6.769, 0.416], [3.377, 5.148, 4.984], [2.118, 0.381, 4.648], [7.003, 1.814, 4.674], [1.677, 3.674, 3.569], [8.853, 1.868, 1.194], [9.586, 2.7, 3.73], [1.438, 9.978, 7.749], [1.527, 6.62, 3.056], [5.521, 9.786, 1.225], [5.094, 3.275, 10.687], [0.615, 3.483, 9.437], [8.944, 6.202, 4.063], [6.59, 1.074, 10.465], [8.056, 6.719, 7.639], [0.235, 6.657, 8.234], [10.632, 6.515, 1.076], [7.558, 4.63, 1.975], [0.332, 8.327, 5.368], [0.92, 5.495, 5.568], [3.074, 8.816, 1.726], [2.751, 1.916, 9.829], [3.347, 8.775, 4.416], [7.53, 2.65, 7.943], [0.263, 9.046, 2.371], [8.088, 6.911, 0.17], [9.953, 0.437, 5.92], [4.407, 2.333, 4.379], [7.309, 0.199, 7.046], [8.498, 4.041, 10.146], [6.087, 5.141, 8.943], [4.686, 7.451, 8.778], [3.939, 0.592, 7.125], [8.236, 10.231, 3.018], [6.636, 9.216, 9.077], [7.014, 4.747, 5.451], [1.857, 3.213, 6.222], [9.8, 1.115, 9.08], [8.192, 8.617, 5.657], [2.557, 4.202, 0.454], [2.694, 7.059, 10.428], [5.985, 1.687, 2.2], [3.129, 0.959, 1.938]], "Si": [[10.066, 2.303, 2.244], [1.957, 4.339, 5.034], [5.646, 1.444, 3.778], [2.181, 3.431, 9.878], [4.51, 7.623, 7.174]], "Zn": [[6.381, 1.895, 6.548], [9.155, 5.238, 0.711], [0.813, 10.316, 5.808], [5.168, 10.385, 8.289], [1.515, 7.784, 1.112], [3.486, 2.24, 6.287], [7.122, 9.057, 7.178], [2.687, 2.05, 3.42], [9.892, 2.685, 10.302], [2.608, 0.444, 8.604], [5.61, 3.203, 8.835], [3.834, 10.316, 5.506], [6.758, 6.449, 1.742], [0.038, 10.359, 9.058], [5.065, 4.697, 5.857], [7.184, 10.708, 1.432], [9.804, 10.435, 1.902]]}}, "run_times": ["r²SCAN response to a field in our DFT code, 4 runs (97 to 99 atoms): 26 to 33 s each on one H100."]}